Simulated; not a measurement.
{"formula": "LaYIn6", "space_group": "P-6m2", "property": "orbital make-up of the electronic states", "method": {"name": "r²SCAN, with Löwdin's projections of the states", "program": "our DFT code", "known_error": "In our tests on 61 crystals, our DFT code and VASP agreed within 0.05 eV on a centre and 1 point on a share nine times in ten, but another choice of orbitals often changes a share by 10 to 60% of itself, and typically moves a centre by 0.1 eV, or by 0.3 for an early metal's d and 0.7 for a metal's p."}, "notes": ["Our DFT code projects the states on free atoms' orbitals, made orthogonal by Löwdin's method, and our own script averages over energy, so counts and shares are approximate.", "A shell's centre is the mean energy of the middle 80% of its filled states, over all its element's atoms, and its marks are the means around their 10% and 90% points. Its count includes its share of the bonds, so a formally empty shell has one too.", "Energies are from the Fermi level, and states are counted down to −12 eV, or −17 for La 5d, Y 4d, In 5s and In 5p. A shell may have gaps between its marks, so its centre is a mean and needn't be a level. Weight in a distant band can pull a mark far out, and the centre too.", "Densities of states are of both spins, and are converged to about 5%, except beside narrow peaks and in dips. Those at the Fermi level are averaged over about 0.1 eV, so beside a steep edge they take in its tail.", "The rest of the states lies in shells that aren't named, such as most elements' outer s, or in no orbital, as between the atoms. Most metals' empty p shells aren't projected on, so their neighbours' counts and shares take in part of that weight.", "The d shells of La and Y are wide enough to take in part of the neighbours' states, so their weight in the filled states and at the Fermi level can be too high.", "The f shell of La is empty in the free atom, so its count is mixed in from other states, and its weight in the filled states and at the Fermi level depends much on the projection.", "These states are calculated without spin–orbit coupling, which would split In 5p."], "caution": "The crystal's structure or ground state is in some doubt; see the notes after the results.", "structure": {"cell": {"a": 6.856, "c": 5.095}, "sites": [["La", "1a", 0, 0, 0], ["Y", "1d", "1/3", "2/3", 0.5], ["In", "3j", 0.5084, 0.4916, 0], ["In", "3k", 0.8187, 0.1813, 0.5]], "relaxed_in": "r²SCAN", "starting_structure": "a calculated one from the Alexandria database"}, "values": {"filled_shells": {"La 5d": {"electrons_per_atom": 2.5, "centre_eV": -2.22, "lower_mark_eV": -5.8, "upper_mark_eV": -0.4}, "La 4f": {"electrons_per_atom": 0.2, "centre_eV": -1.19, "lower_mark_eV": -3.7, "upper_mark_eV": -0.1}, "Y 4d": {"electrons_per_atom": 2.2, "centre_eV": -2.14, "lower_mark_eV": -5.5, "upper_mark_eV": -0.4}, "In 5s": {"electrons_per_atom": 1.1, "centre_eV": -5.34, "lower_mark_eV": -8.5, "upper_mark_eV": -1.8}, "In 5p": {"electrons_per_atom": 1.9, "centre_eV": -2.95, "lower_mark_eV": -7.2, "upper_mark_eV": -0.6}}, "states_at_the_fermi_level_per_eV_per_atom": 0.36, "mean_states_per_eV_per_atom_in_ranges_from_the_fermi_level": {"−1.5 to 0 eV": 0.52, "−0.3 to 0 eV": 0.4, "0 to 0.3 eV": 0.34, "0 to 1.5 eV": 0.54}, "shares_at_the_fermi_level_percent": {"In 5p": 48, "Y 4d": 18, "La 5d": 15, "In 5s": 11, "La 4f": 4, "the rest": 4}, "states_at_the_fermi_level_per_eV_per_atom_of_its_element": {"La 5d": 0.44, "La 4f": 0.11, "Y 4d": 0.52, "In 5s": 0.052, "In 5p": 0.23}}, "ground_state": {"method": "r²SCAN", "program": "our DFT code", "energy_above_hull_meV_per_atom": 39, "magnetic_order": "none"}, "notes_on_the_results": {"notes": ["Within 1.5 eV of the Fermi level the density of states, per eV and atom and averaged over about 0.1 eV, is highest (0.77) at +1.35 eV. Within 1.5 eV of the Fermi level it is lowest (0.26) at +0.35 eV.", "The remaining notes are on the crystal's structure and ground state.", "Another structure of this formula, one from the Materials Project in space group P4/mmm, lies 35 meV per atom below the crystal."]}, "run_times": {"this_property": ["Our DFT code, r²SCAN single point with density of states (8 atoms, 252 k-points, 1,573-point k-mesh for the density of states): 97 s on 4 vCPUs (Intel Xeon)."]}}